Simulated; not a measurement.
{"formula": "In3AlN4", "space_group": "Cm", "property": "point defect", "of": {"defect": "In vacancy", "site": ["In", "2a", 0.2424, 0, 0.9055]}, "method": {"name": "HSE06 supercell at one k-point, with the atoms held where r²SCAN left them after a search in PBEsol, and corrected for its size", "program": "VASP 6.6.1, with our DFT code for the band gap and the permittivities, and pydefect 0.10.1 for the correction", "known_error": "This sort of defect wasn't checked systematically, but donors' levels deeper than 0.1 eV were 0.3 eV from measured ones on average, and anion vacancies' 0.5 eV."}, "notes": ["VASP then ran HSE06 on six of the defect's structures and on the perfect cell, with the atoms held. Those are the states that were stable in r²SCAN or might become so, and the hybrid hasn't tested any other charge. The valence-band top is the perfect cell's highest level, moved by r²SCAN's step from its k-point to the true top, and the gap of 1.4 eV is HSE06's by our DFT code.", "At a charge of −1 or above, the vacancy's holes can bond the anions around it in many ways. So further starting structures brought those anions together, or moved one towards the empty site. The most promising new structures, if any, were also relaxed in r²SCAN, and count where it finds them clearly lower. A still lower one isn't ruled out.", "Only the nearest neighbours are listed, so longer bonds may be left out.", "A shallow level's depth isn't the hybrid's own, since the model takes its mass and permittivity from the study in r²SCAN."], "caution": "Some of these results are doubtful; see the notes after them.", "structure": {"cell": {"a": 12.596, "b": 3.421, "c": 5.952, "beta": 117.86}, "sites": [["In", "2a", 0, 0, 0], ["In", "2a", 0.2424, 0, 0.9055], ["In", "2a", 0.4867, 0, 0.4897], ["Al", "2a", 0.7442, 0, 0.4169], ["N", "2a", 0.1964, 0, 0.2227], ["N", "2a", 0.4326, 0, 0.0973], ["N", "2a", 0.6818, 0, 0.6555], ["N", "2a", 0.9157, 0, 0.5901]], "relaxed_in": "r²SCAN", "starting_structure": "an ordered model of a disordered alloy, made by putting other elements into a structure from the Materials Project or the Crystallography Open Database and relaxing it with the learned potential PET-OMat"}, "values": {"host_band_gap_eV": 1.41, "stable_charges": null, "transition_levels": [{"charges": "+3/+2", "above_valence_band_eV": null, "below_conduction_band_eV": null}, {"charges": "+2/+1", "above_valence_band_eV": null, "below_conduction_band_eV": null}, {"charges": "+1/0", "above_valence_band_eV": 1.4, "below_conduction_band_eV": 0.01, "kind": "shallow donor"}]}, "ground_state": {"method": "r²SCAN", "program": "our DFT code", "energy_above_hull_meV_per_atom": 69, "magnetic_order": "none"}, "notes_on_the_results": {"notes": ["Charges from +3 to −3 were calculated, in a supercell of 72 atoms whose images lie 10.3 Å apart. There, at one mean-value k-point, away from Γ, VASP relaxed 52 defect structures with PBEsol, and then, with r²SCAN, the best at each charge that the defect held. A relaxation stops, often at its first step in the second functional, once it is predicted to gain under 4 meV more in the first or 8 meV in the second, and that gain is counted. One that runs out of steps may have up to 50 meV left. The size correction (after Kumagai and Oba) uses a static permittivity of 11.2 to 12.2 by axis. Of three sites it is on the one that is lowest at a charge of −3, by 0.08 and 0.45 eV in PBEsol. Its other charges were started only there, and on another site its levels may differ.", "A hybrid can put a charge's structures and spins in another order than r²SCAN does, and tends to favour bonds between anions. So any other one that r²SCAN had relaxed was to be repeated too, if by r²SCAN's differences of energy it would come within 0.2 eV of being stable in HSE06, within 0.5 eV at a charge that HSE06 hadn't yet run, or within 0.8 eV where it has more such bonds than r²SCAN's choice. That added six runs, at a charge of +3, +2, +1, 0 and −1, but none of them changes the stable states.", "The level (+1/0) is shallow: no deeper state of its electron was found, and a hydrogen-like model with a calculated band mass of 0.13 free-electron masses binds it by roughly 0.013 eV.", "At a charge of +1, one N atom nearby moves 2.4 Å, into the empty site, and then has 1 N at 1.16 Å. At a charge of +2, with one unpaired electron and 79% of the atoms' spin on one N, one N atom nearby moves 2.8 Å, into the empty site, and then has 2 N at 1.33 Å. At a charge of +3, one N atom nearby moves 2.9 Å, into the empty site, and then has 2 N at 1.19 Å.", "At a charge of +1, HSE06 leaves a force of 2.5 eV/Å, net of any in the perfect cell, on an atom, so that state might gain up to some tenths of an eV by relaxing.", "The study in r²SCAN has these doubts, which the hybrid hasn't tested. With the Fermi level at the conduction-band bottom, Al on In's site and a distant vacancy of Al together may cost less, so there this vacancy may turn into such a pair.", "Separate calculations, on this crystal or similar ones, suggest that, at a charge of +3, +2, +1, 0, −1, −2 or −3, the vacancy may have a lower structure than this search found. So the values that this is estimated to change most aren't given, and others may be off by some tenths of an eV. The other values and notes are for the structures that were found, which may persist behind a barrier that wasn't calculated.", "The remaining notes are on the crystal's structure and ground state.", "At its size, the gap in r²SCAN is typically 20 to 40% too narrow, by our tests, and can be under half the real one."]}, "run_times": {"this_property": ["Our DFT code, r²SCAN single point (8 atoms, 80 k-points): 5 s on 4 vCPUs (AMD EPYC).", "Our DFT code, HSE06 single point (8 atoms, 135 k-points): 39 s on 16 vCPUs (AMD EPYC).", "Our DFT code, r²SCAN single point with band energies (8 atoms, 225 k-points, bands at 4 k-points): 9 s on 4 vCPUs (AMD EPYC).", "Our DFT code, r²SCAN DFPT Γ-point phonons, permittivity and Born charges with their ground state (8 atoms, 384 k-points, further k-points of its own for the field's response): 61 s on 16 vCPUs (AMD EPYC).", "pydefect, finite-size charge corrections, 73 runs: 2 to 3 s each on 4 vCPUs, summing to 2.8 min.", "Its runs, timed or not, include those on the perfect crystal, and the semilocal search for the defect's structures."]}}